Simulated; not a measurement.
{"formula": "BaCu2GeS4", "space_group": "P3_121", "property": "second-order optical susceptibility", "method": {"name": "r²SCAN perturbation theory to third order, for the electrons at low frequency with the ions held", "program": "The DFT code, with our own scripts for the figures over directions", "known_error": "In our tests on CdTe, ZnGeP₂, GaAs and ZnO, whose gaps in r²SCAN are under 1.5 eV, the largest entries were 1.2, 1.2, 1.35 and 3.2 times those measured with infrared light (ZnO's by Zu et al., arXiv:2304.14532), and a smaller entry was far rougher."}, "notes": ["The response has local fields but no excitons, and keeps r²SCAN's own gap, which is about 1.5 eV on its k-mesh, though a mesh can miss the band edges.", "d is half of χ⁽²⁾, in Voigt's notation with x along a and z along c. Symmetry, and Kleinman's at low frequency, gives the entries that aren't listed, and all change sign in the inverted crystal.", "A powder's d is Kurtz and Perry's root mean square over orientations, which ignores phase matching. The largest d is a size, without its sign.", "Copper's filled 3d levels lie too high in r²SCAN, which often makes the gap far too narrow, so the electrons' response may be several times too large.", "The remaining notes are on the crystal's structure and ground state.", "A measured crystal that otherwise matches it is reported with a distortion to a lower symmetry, which the calculated one lacks.", "r²SCAN puts Cu's and Ag's filled d levels too high, so such a compound's gap is typically 0.6 to 1.1 eV too narrow, and can close."], "structure": {"cell": {"a": 6.229, "c": 15.446}, "sites": [["Ba", "3a", 0.4318, 0, "1/3"], ["Cu", "6c", 0.0684, 0.4218, 0.4221], ["Ge", "3b", 0.2886, 0, "5/6"], ["S", "6c", 0.0461, 0.5306, 0.0528], ["S", "6c", 0.0944, 0.7632, 0.498]], "relaxed_in": "r²SCAN", "starting_structure": "a measured one from the Crystallography Open Database"}, "values": {"powder_d_pm_per_V": 1.5, "largest_d_with_pump_and_harmonic_polarised_alike_pm_per_V": 2.17, "light_polarised_for_that_d": "along a", "d_pm_per_V": {"d11": -2.17}, "refractive_indices_for_light_polarised": {"across c": 2.654, "along c": 2.649}, "miller_ratio_pm_per_V": 0.007}, "ground_state": {"method": "r²SCAN", "program": "dft", "energy_above_hull_meV_per_atom": 0, "magnetic_order": "none"}, "notes_on_the_results": {"notes": ["Miller's ratio is the powder's d over the cube of the mean linear susceptibility. The run bounds its own numerical error at 0.01 pm/V in an entry of d.", "The remaining notes are on the crystal's structure and ground state.", "The crystal's relaxation began in space group P3_1 with 24 atoms in the primitive cell, and ended within 0.03 Å of the higher symmetry of space group P3_121."]}, "run_times": {"this_property": ["r²SCAN DFPT Raman tensors and χ⁽²⁾ with their ground state (24 atoms, 32 k-points, 108-point k-mesh for the density and further k-points of its own for the field's response): 7.5 min on 16 vCPUs (AMD EPYC)."]}}